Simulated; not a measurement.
{"formula": "MgZrTi3S8", "space_group": "R-3m", "property": "plasma frequency and Fermi velocity", "method": {"name": "r²SCAN", "program": "The DFT code and BoltzTraP2 26.3.1", "known_error": "In our tests on 28 metals, its plasma frequencies missed the measured ones by 13% in the median and were mostly too high, most of all in the magnets Fe and FeSn, at 1.7 and 2.6 times the measured."}, "notes": ["BoltzTraP2 interpolated the bands from 322 irreducible k-points. The sums over the Fermi surface are at 300 K, without spin–orbit coupling, averaged over magnetic domains. The plasma frequency is Drude's, unscreened. All electrons are taken to have one mean free path λ, which isn't calculated. Correlations that make electrons heavier are left out.", "These are the figures of the magnetic order that is given, and can change much with that order.", "The remaining notes are on the crystal's structure and ground state.", "Without a U, r²SCAN can turn an insulating sulfide or selenide with moments into a metal, as r²SCAN did GaV₄S₈ in our tests, though most such metals had no gap in HSE06 either."], "caution": "The crystal's structure or ground state is in some doubt; see the notes after the results.", "values": {"plasma_frequency_eV": 1.44, "rms_fermi_velocity_1e5_m_per_s": 2.18, "resistivity_times_mean_free_path_1e-16_ohm_m2": 56.4, "lowest_plasma_frequency_eV": 0.86, "highest_plasma_frequency_eV": 1.65, "resistivity_times_mean_free_path_along_best_axis_1e-16_ohm_m2": 43.9, "resistivity_times_mean_free_path_along_worst_axis_1e-16_ohm_m2": 132}, "structure": {"cell": {"a": 6.997, "c": 18.652}, "sites": [["Mg", "3a", 0, 0, 0], ["Zr", "3b", 0, 0, 0.5], ["Ti", "9d", 0.5, 0, 0.5], ["S", "6c", 0, 0, 0.24], ["S", "18h", 0.1621, 0.8379, 0.0878]], "relaxed_in": "r²SCAN", "starting_structure": "a calculated one, made by putting other elements into a structure from the Materials Project or the Crystallography Open Database and relaxing it with the learned potential PET-OMat"}, "ground_state": {"method": "r²SCAN", "program": "dft", "energy_above_hull_meV_per_atom": 23, "magnetic_order": "antiferromagnetic"}, "notes_on_the_results": {"notes": ["The plasma frequency is 1.65 eV in the ab plane and 0.86 along c, with a root mean square of 1.44. On their own k-mesh, these sums have 0.34 states per eV and atom at the Fermi level.", "The resistivity times λ is 43.9 × 10⁻¹⁶ Ω m² in the ab plane and 132 along c, with a harmonic mean of 56.4.", "The remaining notes are on the crystal's structure and ground state.", "DFT often gives a metal weak moments that the real one lacks, so this one's may not be real."]}, "run_times": {"this_property": ["r²SCAN single point with band energies, 5 runs (26 atoms, 256 k-points, spin-polarised): from 2.5 min (bands at 50 k-points) to 5.2 min (bands at 320 k-points) on 16 vCPUs (AMD EPYC), summing to 20 min.", "BoltzTraP2, band interpolation and Boltzmann transport, 3 runs (26 atoms, 14 bands): from 4 s (50 irreducible k-points) to 5 s (116 irreducible k-points) on 4 vCPUs (AMD EPYC), summing to 13 s.", "Together these used 5.4 vCPU-hours."]}}